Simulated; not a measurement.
{"formula": "Au12In5Si2", "space_group": "C2/m", "property": "electric field gradients and quadrupole couplings", "method": {"name": "r²SCAN", "program": "dft", "known_error": "These runs use's own PAW data, which differ from the ground state's."}, "notes": ["The gradients are for atoms at rest. Vzz is the tensor's principal value of largest size. A coupling is the size of eQVzz/h, for the isotope's tabulated quadrupole moment Q (Stone, IAEA, INDC(NDS)-0833, 2021). A site's number counts its element's sites in the structure's order.", "Spin–orbit coupling is left out, which can move the gradients at and beside Au and In. In our tests it moved some heavy elements' by next to nothing, and Bi's in Bi₂Se₃ by over half."], "caution": "Some of these results are doubtful; see the notes after them.", "values": {"sites": {"Au1": {"Vzz_1e21_V_per_m2": 11.2, "asymmetry": 0.73, "Vzz_axis": "at 59° to its shortest bond (to Si)", "isotope": "197Au", "quadrupole_coupling_size_MHz": 148, "highest_NQR_line_MHz": 80.4}, "Au2": {"Vzz_1e21_V_per_m2": 8.0, "asymmetry": 0.16, "Vzz_axis": "towards a neighbouring In", "isotope": "197Au", "quadrupole_coupling_size_MHz": 106, "highest_NQR_line_MHz": 53.2}, "Au3": {"Vzz_1e21_V_per_m2": 15.4, "asymmetry": 0.56, "Vzz_axis": "at 84° to its shortest bond (to Si)", "isotope": "197Au", "quadrupole_coupling_size_MHz": 203, "highest_NQR_line_MHz": 107}, "Au4": {"Vzz_1e21_V_per_m2": 12.3, "asymmetry": 0.9, "Vzz_axis": "at 82° to its shortest bond (to Si)", "isotope": "197Au", "quadrupole_coupling_size_MHz": 163, "highest_NQR_line_MHz": 91.7}, "In1": {"Vzz_1e21_V_per_m2": 13.4, "asymmetry": 0.8, "isotope": "115In", "quadrupole_coupling_size_MHz": 251, "highest_NQR_line_MHz": 39.6}, "In2": {"Vzz_1e21_V_per_m2": 9.87, "asymmetry": 0.79, "isotope": "115In", "quadrupole_coupling_size_MHz": 184, "highest_NQR_line_MHz": 29.1}, "In3": {"Vzz_1e21_V_per_m2": -3.68, "asymmetry": 0.74, "isotope": "115In", "quadrupole_coupling_size_MHz": 68.8, "highest_NQR_line_MHz": 10.9}, "Si": {"Vzz_1e21_V_per_m2": 0.68, "asymmetry": 0.69}}}, "structure": {"cell": {"a": 12.343, "b": 8.869, "c": 7.066, "beta": 106.77}, "sites": [["Au", "4i", 0.1223, 0, 0.5736], ["Au", "4i", 0.4924, 0, 0.6994], ["Au", "8j", 0.1218, 0.2272, 0.2623], ["Au", "8j", 0.1501, 0.2427, 0.8419], ["In", "2a", 0, 0, 0], ["In", "4i", 0.2847, 0, 0.3634], ["In", "4i", 0.3247, 0, 0.9053], ["Si", "4h", 0, 0.2397, 0.5]], "relaxed_in": "r²SCAN", "starting_structure": "a calculated one from the Alexandria database"}, "ground_state": {"method": "r²SCAN", "program": "dft", "energy_above_hull_meV_per_atom": 52, "magnetic_order": "none"}, "notes_on_the_results": {"notes": ["At Au2, a coarser mesh of k-points changes the gradient by 7%.", "By Löwdin's projections in the DFT code, Au1's d orbitals hold 9.65 electrons, and dxy + dx²−y² − (dxz + dyz)/2 − dz² is −0.01, with z along the axis of Vzz; Au3's d orbitals hold 9.68 electrons, and dxy + dx²−y² − (dxz + dyz)/2 − dz² is −0.07, with z along the axis of Vzz; Au4's d orbitals hold 9.67 electrons, and dxy + dx²−y² − (dxz + dyz)/2 − dz² is −0.05, with z along the axis of Vzz. These counts move charge from anions to cations, so they compare only between sites with like neighbours, and to about 0.03 electron. A positive imbalance makes Vzz more positive, but uneven p orbitals, which aren't counted, often outweigh it.", "The gradient at Au1, Au2, Au3 and Au4 is less sure than the known error says. Those of linear gold(I) were 11 to 38% too small, and those of square-planar gold(III) up to 1.9 mm/s off, most of all where the measured one is near zero.", "At In1, In2, In3 and Si, a coarser mesh of k-points may change the gradient by up to a quarter, or by 0.04 × 10²¹ V/m² where it is small.", "Where the asymmetry is near 1, Vzz's sign and axis say little."]}, "run_times": {"this_property": ["r²SCAN single point with electric field gradients (19 atoms, 539 k-points): 62 s on 16 vCPUs (Intel Xeon).", "r²SCAN single point with electric field gradients on a coarser k-mesh as a check (19 atoms, 288 k-points): 2.2 min on 16 vCPUs (Intel Xeon).", "r²SCAN single point (19 atoms, 288 k-points): 66 s on 16 vCPUs (Intel Xeon).", "Together these used 70 vCPU-minutes."]}}